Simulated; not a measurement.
{"material": "amorphous Al₃₇Si₂₆La₂₂Y₁₅ oxide", "family": "silicate glasses and oxynitrides", "design": {"base": "Al", "second": "Si", "second_percent": 26, "third": "Y", "third_percent": 15, "fourth": "La", "fourth_percent": 22, "nitrogen": 0}, "nominal_atomic_percent": {"Al": 14.07, "La": 8.37, "O": 61.98, "Si": 9.89, "Y": 5.7}, "method": "One cell of this glass, which learned potentials quenched from the melt and DFT then relaxed. One cell's values scatter about the glass's. Springs kept the hot anions from pairing. So fast a quench leaves more disorder than a real glass has, and the composition may really crystallise or unmix. VASP then calculated the cells in r²SCAN+rVV10 at one k-point, without spin. A cell counts as relaxed if no force is over 0.15 eV/Å. A learned potential proposes how the ions follow a strain or a field, and directions in which it slides are pinned. That can leave one cell's modulus a fifth too high. The moduli are Voigt's averages, an upper bound. Neighbours are counted within 1.32 times the cation's usual distance to its three nearest anions, and their means are over the cations. The mean bond length averages each kind of bond's median. The formation energy is from the elements' crystals and molecules, whose runs had their own cutoff and k-meshes, with no correction. The electrons' responses are plain r²SCAN's. The spectrum is of independent electrons on a finer mesh, with the empty bands raised by HSE06's shift. Tauc's line is fitted where α is 30,000 to 200,000 per cm, and no gap is given where it ends well below the cells' lowest transitions. The index is at 633 nm, from ε∞ in a finite field, with that spectrum's dispersion.", "check_against_measurements": {"summary": "Against measurements on dense films and bulk glasses of oxides and oxynitrides, this method's mean error, and its root-mean-square error in a change, were: density 1% low and 5% (45 cases); Young's modulus 18% low and 21% (29 cases); index 1% high and 3% (34 cases); dielectric constant κ 3% low and 37% (76 cases); Tauc gap 13% low and 23% (31 cases, and 1 with no value). Over amorphous materials of all sorts, they were 1% high and 2% for 50 bond lengths, and 1% high and 13% for 53 coordination numbers. No formation energy or thermal conductivity was compared.", "properties": {"density": {"bar": "met", "least_change_taken_as_resolved": "12%"}, "Young's modulus": {"bar": "missed, with an error in a change of 21% (23% among films), against a bar of 11% and 64% for predicting no change", "least_change_taken_as_resolved": "26%"}, "refractive index": {"bar": "missed, with an error in a change of 4.1% among films, against a bar of 3.5% and 19% for predicting no change", "least_change_taken_as_resolved": "7%"}, "dielectric constant κ": {"bar": "missed, with an error in a change of 37% (45% among films), against a bar of 15% and 90% for predicting no change", "least_change_taken_as_resolved": "45%"}, "Tauc gap": {"bar": "missed, with an error in a change of 23%, against a bar of 9% and 39% for predicting no change", "least_change_taken_as_resolved": "26%"}, "mean bond length": {"bar": "missed, with an error in a change of 2.7% among films, against a bar of 2% and 22% for predicting no change", "least_change_taken_as_resolved": "4%"}, "mean coordination number": {"bar": "missed, with an error in a change of 13% (15% among films), against a bar of 10% and 69% for predicting no change", "least_change_taken_as_resolved": "17%"}}}, "atoms_in_the_cell": {"Al": 14, "La": 8, "O": 60, "Si": 9, "Y": 6}, "density_g_per_cm3": 4.132, "youngs_modulus_gpa": 96.503, "mean_coordination": 5.054, "mean_bond_length_angstrom": 2.077, "formation_energy_ev_per_atom": -3.398, "bulk_modulus_gpa": 80.102, "shear_modulus_gpa": 37.139, "failures": [], "structure_from_the_learned_potential": {"cubic_cell_side_angstrom": 10.93, "positions_angstrom": {"Al": [[7.441, 3.936, 9.963], [4.714, 6.131, 6.291], [3.088, 3.651, 6.629], [5.277, 0.703, 0.136], [5.988, 2.284, 2.763], [9.293, 5.971, 8.632], [2.84, 6.214, 4.432], [0.627, 1.528, 7.203], [4.694, 8.824, 1.592], [5.414, 9.075, 9.607], [4.387, 6.476, 0.063], [7.07, 4.58, 6.815], [1.308, 0.865, 4.203], [7.424, 0.203, 8.79]], "La": [[3.897, 9.279, 5.0], [0.143, 9.305, 9.816], [7.917, 8.043, 6.761], [6.321, 5.537, 3.26], [1.647, 1.462, 0.945], [10.646, 4.575, 6.231], [9.586, 3.193, 2.59], [1.225, 5.099, 10.289]], "O": [[7.702, 0.878, 7.156], [5.93, 0.803, 9.436], [3.646, 1.112, 10.73], [9.012, 9.4, 0.173], [6.426, 9.129, 4.93], [6.12, 8.039, 2.407], [4.241, 7.57, 7.231], [4.446, 3.117, 2.632], [3.016, 5.333, 6.067], [0.202, 7.312, 0.423], [9.958, 2.378, 7.288], [2.68, 5.079, 3.153], [9.251, 7.706, 8.788], [7.906, 3.218, 5.884], [5.436, 9.828, 0.319], [3.079, 0.893, 4.434], [5.678, 7.418, 10.226], [4.535, 0.431, 6.476], [9.539, 5.104, 4.123], [3.62, 3.264, 8.33], [1.487, 2.999, 6.637], [6.321, 1.19, 1.426], [3.679, 5.482, 9.716], [0.523, 0.558, 5.761], [10.842, 5.262, 8.382], [3.497, 7.726, 0.892], [10.123, 1.263, 0.886], [1.909, 7.679, 8.956], [10.241, 7.139, 5.57], [0.142, 2.801, 10.054], [3.683, 9.562, 2.749], [3.897, 9.488, 8.835], [4.663, 5.383, 1.429], [1.294, 10.075, 0.585], [2.203, 9.159, 6.788], [8.922, 0.873, 9.536], [7.163, 3.573, 2.805], [9.14, 9.647, 5.938], [8.656, 1.271, 3.319], [5.763, 1.254, 4.244], [4.326, 2.97, 5.651], [2.534, 3.785, 0.849], [4.465, 6.85, 4.591], [8.149, 5.521, 9.854], [0.786, 2.126, 3.133], [1.926, 7.686, 4.345], [8.494, 5.621, 7.11], [0.991, 10.147, 3.596], [7.603, 3.34, 8.28], [8.564, 6.55, 1.44], [8.5, 3.004, 0.04], [8.094, 9.71, 3.097], [6.964, 9.389, 8.761], [8.054, 7.286, 4.095], [5.712, 3.865, 10.103], [10.534, 7.255, 2.913], [1.404, 0.656, 8.491], [10.712, 4.974, 1.303], [5.423, 4.995, 7.711], [6.341, 5.67, 5.635]], "Si": [[2.979, 8.354, 7.982], [4.636, 4.356, 9.024], [9.709, 2.035, 10.429], [4.41, 1.436, 5.194], [7.128, 8.565, 3.571], [8.349, 2.367, 7.193], [3.526, 4.289, 2.012], [9.621, 6.702, 4.154], [10.176, 6.482, 1.457]], "Y": [[7.886, 7.675, 10.626], [8.355, 0.1, 1.428], [3.58, 0.829, 8.537], [7.817, 0.223, 4.902], [0.389, 9.194, 5.461], [1.665, 8.622, 2.145]]}}, "structure_relaxed_by_dft": {"cubic_cell_side_angstrom": 10.914, "positions_angstrom": {"Al": [[7.43, 3.928, 9.963], [4.705, 6.127, 6.287], [3.088, 3.647, 6.627], [5.282, 0.692, 0.13], [5.985, 2.272, 2.758], [9.272, 5.97, 8.628], [2.829, 6.209, 4.425], [0.615, 1.523, 7.207], [4.692, 8.807, 1.585], [5.408, 9.049, 9.582], [4.383, 6.46, 0.065], [7.053, 4.577, 6.813], [1.308, 0.872, 4.214], [7.423, 0.192, 8.764]], "La": [[3.886, 9.272, 4.981], [0.137, 9.32, 9.775], [7.896, 8.021, 6.743], [6.312, 5.526, 3.274], [1.656, 1.457, 0.958], [10.651, 4.578, 6.236], [9.583, 3.198, 2.571], [1.228, 5.117, 10.264]], "O": [[7.685, 0.876, 7.136], [5.93, 0.794, 9.418], [3.644, 1.091, 10.719], [8.984, 9.417, 0.142], [6.408, 9.126, 4.911], [6.108, 8.017, 2.401], [4.243, 7.556, 7.236], [4.437, 3.093, 2.633], [3.001, 5.327, 6.063], [0.177, 7.315, 0.408], [9.941, 2.378, 7.255], [2.681, 5.061, 3.159], [9.247, 7.708, 8.773], [7.87, 3.218, 5.875], [5.447, 9.8, 0.31], [3.078, 0.902, 4.426], [5.668, 7.395, 10.203], [4.527, 0.424, 6.47], [9.531, 5.086, 4.124], [3.608, 3.245, 8.328], [1.491, 2.981, 6.633], [6.313, 1.177, 1.427], [3.672, 5.471, 9.706], [0.522, 0.551, 5.765], [10.822, 5.264, 8.374], [3.489, 7.707, 0.895], [10.132, 1.258, 0.866], [1.9, 7.648, 8.949], [10.229, 7.123, 5.576], [0.147, 2.821, 10.019], [3.687, 9.574, 2.732], [3.882, 9.468, 8.837], [4.663, 5.37, 1.432], [1.29, 10.067, 0.578], [2.197, 9.144, 6.786], [8.929, 0.877, 9.488], [7.148, 3.575, 2.785], [9.125, 9.624, 5.918], [8.639, 1.279, 3.309], [5.762, 1.248, 4.237], [4.335, 2.975, 5.652], [2.535, 3.782, 0.842], [4.454, 6.843, 4.589], [8.135, 5.516, 9.856], [0.778, 2.132, 3.142], [1.927, 7.69, 4.334], [8.472, 5.62, 7.113], [0.999, 10.145, 3.59], [7.601, 3.341, 8.279], [8.539, 6.557, 1.451], [8.487, 2.98, 0.047], [8.093, 9.694, 3.076], [6.95, 9.363, 8.726], [8.043, 7.275, 4.095], [5.701, 3.843, 10.103], [10.516, 7.25, 2.916], [1.377, 0.628, 8.498], [10.701, 4.976, 1.307], [5.409, 4.977, 7.704], [6.336, 5.682, 5.639]], "Si": [[2.973, 8.333, 7.979], [4.626, 4.336, 9.021], [9.71, 2.034, 10.396], [4.413, 1.438, 5.19], [7.121, 8.554, 3.556], [8.33, 2.367, 7.181], [3.528, 4.275, 2.012], [9.606, 6.688, 4.158], [10.153, 6.483, 1.457]], "Y": [[7.875, 7.676, 10.613], [8.351, 0.111, 1.419], [3.565, 0.813, 8.526], [7.807, 0.227, 4.893], [0.387, 9.179, 5.453], [1.662, 8.621, 2.139]]}}, "run_times": ["melt and quench on the learned potential PET-MAD-S 1.6 (with VASP's single points, to correct its pressure), 6 runs (97 to 100 atoms): 6,063 to 8,532 s each on 4 vCPUs (AMD EPYC, Intel Xeon).", "r²SCAN+rVV10 relaxation in VASP, 6 runs (97 to 100 atoms): 261 to 774 s each on 16 vCPUs (AMD EPYC, Intel Xeon).", "r²SCAN response to a field in VASP, 4 runs (100 atoms): 1,030 to 3,388 s each on 16 vCPUs (AMD EPYC, Intel Xeon).", "r²SCAN+rVV10 force constants in VASP, 4 runs (100 atoms): 645 to 1,309 s each on 16 vCPUs (AMD EPYC).", "r²SCAN+rVV10 elastic constants in VASP, 6 runs (97 to 100 atoms): 895 to 1,634 s each on 16 vCPUs (AMD EPYC, Intel Xeon).", "HSE06 levels in VASP, 4 runs (100 atoms): 247 to 333 s each on 16 vCPUs (AMD EPYC).", "r²SCAN optical spectrum in VASP, 4 runs (100 atoms): 496 to 1,377 s each on 16 vCPUs (AMD EPYC, Intel Xeon)."]}